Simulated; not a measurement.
{"formula": "Na2PdH2F8", "space_group": "C2/m", "property": "band gap", "method": {"name": "HSE06, without phonons or spin–orbit coupling, but for the values that name the coupling", "program": "dft", "known_error": "We have no test on such crystals, and in our tests on nine compounds of Pd, Pt or Ir without moments, none an oxide, fluoride or chloride, HSE06 missed the measured gap by 0.3 eV on average, either way."}, "notes": ["If this gap lies between the filled and the empty d levels of Pd, excitations within that shell can absorb light far below it.", "Coordinates of k are in the reciprocal axes of the conventional cell."], "structure": {"cell": {"a": 7.388, "b": 8.058, "c": 5.391, "beta": 114.4}, "sites": [["Na", "4g", 0, 0.2667, 0], ["Pd", "2c", 0, 0, 0.5], ["H", "4i", 0.3573, 0, 0.2867], ["F", "4i", 0.1423, 0, 0.2709], ["F", "4i", 0.4681, 0, 0.2383], ["F", "8j", 0.1644, 0.169, 0.7357]], "relaxed_in": "r²SCAN", "starting_structure": "a guess, made by putting other elements into another crystal's structure, and relaxing or resizing it with learned potentials"}, "values": {"band_gap_eV": 4.34, "gap_type": "indirect, but nearly direct", "valence_top_at": "zone-boundary point k = (0.5, 0.5, 0)", "conduction_bottom_at": "zone-boundary point k = (1, 0, −0.5)", "least_direct_gap_eV": 4.35, "least_direct_gap_at": "zone-boundary point k = (1, 0, −0.5)", "band_gap_with_spin_orbit_eV": 4.32}, "ground_state": {"method": "r²SCAN", "program": "dft", "energy_above_hull_meV_per_atom": 0, "band_gap_eV": 2.53, "magnetic_order": "none"}, "notes_on_the_results": {"notes": ["The gap with spin–orbit coupling is HSE06's, less the 0.02 eV that the coupling takes from the gap in r²SCAN on this structure."]}, "run_times": {"this_property": ["HSE06 single point with band energies (13 atoms, 75 k-points, bands at 6 k-points): 13 s on 16 vCPUs (AMD EPYC).", "r²SCAN+SOC single point with band energies (13 atoms, 60 k-points, with a search for the band edges over many further k-points): 8 s on 16 vCPUs (AMD EPYC).", "Together these used 5.6 vCPU-minutes.", "Of these, the runs added for a study of the band edges with spin–orbit coupling (methods run: r²SCAN+SOC) used 2.1 vCPU-minutes.", "A calculation may also rest on runs that weren't added for it."]}}